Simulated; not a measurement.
{"formula": "MgBi2", "space_group": "Cmcm", "property": "optical response and colour of a metal", "method": {"name": "r²SCAN+rVV10", "program": "dft", "known_error": "In our tests on 21 metals, its reflectance near 633 nm missed the measured one by 4 percentage points in the median, but by 19 to 28 in copper, TiN and AuAl₂, and in an earlier test by 38 in VN."}, "notes": ["The spectrum is that of independent particles, without local fields or spin–orbit coupling. The free electrons' damping isn't calculated, but taken as 0.1 eV. The transitions between bands are smeared by 0.1 eV, and their lifetimes, which would smooth peaks and dips, are left out.", "A reflectance is a flat surface's at normal incidence, and the colour is that of its mirror reflection in daylight. They and ε are means over polarisations. The film is free-standing and has that mean ε, and the sunlight is AM1.5G. The sphere is far smaller than the wavelength, and a value for a range is a mean over photon energy.", "Local fields would change ε most for light polarised perpendicular to its layers.", "The lowest plasmon is taken as the first energy at which ε₁ rises through zero with an ε₂ under 2, or under 5 if that zero is sharp. The strongest peak of energy loss can lie far higher. Over 8 eV ε₁ often grazes zero, so the plasmon can be many eV wide, and another zero could have counted. Its energy hasn't been tested against measurement."], "caution": "The crystal's structure or ground state is in some doubt; see the notes after the results.", "structure": {"cell": {"a": 3.447, "b": 17.556, "c": 5.54}, "sites": [["Mg", "4c", 0, 0.0612, 0.25], ["Bi", "4c", 0, 0.4143, 0.25], ["Bi", "4c", 0, 0.7078, 0.25]], "relaxed_in": "r²SCAN+rVV10", "starting_structure": "a calculated one from the Alexandria database"}, "values": {"unscreened_plasma_energy_of_free_electrons_eV": 7.19, "least_unscreened_plasma_energy_over_polarisations_eV": 5.13, "polarisation_of_plasmon_and_onset": "along a", "lowest_plasmon_eV": 12.9, "interband_onset_eV": null, "reflectance_percent": {"450 nm": 67, "550 nm": 74, "633 nm": 76, "650 nm": 76}, "permittivity_at_633_nm": {"ε1": -21, "ε2": 20}, "interband_ε2": {"0.5 eV": 72, "0.75 eV": 50, "1 eV": 53, "1.25 eV": 44, "1.5 eV": 25, "2 eV": 18, "3 eV": 9.3, "5 eV": 5.9}, "plasmonic_quality_−ε1/ε2_at_633_nm": 1.1, "colour_CIELAB": {"L*": 89, "a*": -1, "b*": 6, "C*": 6}, "sunlight_absorbed_by_an_opaque_piece_percent": 23, "daylight_through_a_10_nm_film_percent": 22, "width_of_hyperbolic_range_eV": 0.0, "absorption_of_a_small_sphere_in_water_um2_per_um3": {"400 to 700 nm": 14, "700 to 1350 nm": 2.4}, "mean_interband_ε2_from_800_to_2500_nm": 46}, "ground_state": {"method": "r²SCAN+rVV10", "program": "dft", "energy_above_hull_meV_per_atom": 137, "magnetic_order": "none"}, "notes_on_the_results": {"notes": ["The free electrons' plasma energy is 7.19 eV (8.4 along a, 5.1 along b and 7.7 along c). The plasmon is given for light polarised along a, where the crystal conducts best. With the transitions between bands, the lowest plasmon lies at 12.90 eV, where that polarisation's ε₁ rises through zero and ε₂, with the free electrons' part, is 0.57.", "For light polarised along a, the ε₂ of the transitions between bands is already over 1 at 0.3 eV, the lowest energy that is looked at, so no onset is given. A clear window, in which it stays under 1 just above the plasmon, is looked for only where the plasmon lies under 5 eV.", "At 633 nm, by axis, ε is −25 + 19i along a, −14 + 19i along b and −23 + 21i along c. Depending on the polarisation, it reflects 80% along a, 70% along b and 78% along c, a contrast of 10 points.", "The absorption of a small sphere of it in water has no strong, clear peak between 0.5 and 5 eV, but rises to 78 μm² per μm³ by 5 eV. The sphere's plasmon needs ε₁ near −3.5 and a small ε₂.", "The remaining notes are on the crystal's structure and ground state.", "Another structure of this formula, one from the Materials Project in space group C2/m, lies 26 meV per atom below the crystal."]}, "run_times": {"this_property": ["r²SCAN+rVV10 single point with independent-particle optics (6 atoms, 360 k-points, 180-point k-mesh for the optics, 89 bands, k·p interpolation between the k-points): 70 s on 4 vCPUs (AMD EPYC)."]}}